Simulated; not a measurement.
{"formula": "CsCrPuCl6", "space_group": "C2", "property": "orbital make-up of the electronic states", "method": {"name": "r²SCAN+U (U = 1 eV on Cr and 1 eV on Pu), with Löwdin's projections of the states", "program": "dft", "known_error": "We haven't tested it with a U on an f shell, and without a U another choice of orbitals often changes a share by 10 to 60% of itself, and typically moves a centre by 0.1 eV, or by 0.3 for an early metal's d and 0.7 for a metal's p."}, "notes": ["The DFT code projects the states on free atoms' orbitals, made orthogonal by Löwdin's method, and our own script averages over energy, so counts and shares are approximate.", "A shell's centre is the mean energy of the middle 80% of its filled states, over all its element's atoms, and its marks are the means around their 10% and 90% points. Its count includes its share of the bonds, so a formally empty shell has one too.", "Energies are from the valence-band top, and states are counted down to −12 eV, or −17 for Cs 5p, Cr 3d, Pu 6d and Cl 3p. A shell may have gaps between its marks, so its centre is a mean and needn't be a level. Weight in a distant band can pull a mark far out, and the centre too.", "The U lowers the filled states of the shell that it acts on and raises the empty ones, so these figures depend on its size.", "In reality the 5f states of Pu are much changed by spin–orbit coupling and by correlation, which are left out, so their figures are only a rough guide.", "The shares of the highest filled and the lowest empty state are means over any states that are degenerate with them. Those within 0.3 eV can differ, since a flatter band nearby can outweigh that state.", "The rest of the states lies in shells that aren't named, such as most elements' outer s, or in no orbital, as between the atoms. Most metals' empty p shells aren't projected on, so their neighbours' counts and shares take in part of that weight.", "The empty d shell of Cs isn't projected on, so the other atoms' shares take in part of that weight.", "The d shell of Pu is wide enough to take in part of the neighbours' states, so its weight in the filled states can be too high.", "These states are calculated without spin–orbit coupling, which would split Cs 5p.", "The remaining notes are on the crystal's structure and ground state.", "In our tests on five chlorides and bromides, the gap in r²SCAN with a U was up to 1.5 eV too narrow.", "r²SCAN+U can choose the wrong magnetic order, or give one to a crystal that really has none.", "With a U, an order of the d orbitals can distort a crystal far more than it really does."], "caution": "The crystal's structure or ground state is in some doubt; see the notes after the results.", "structure": {"cell": {"a": 7.068, "b": 11.573, "c": 7.786, "beta": 93.31}, "sites": [["Cs", "2a", 0, 0, 0], ["Cr", "2b", 0, 0.6829, 0.5], ["Pu", "2b", 0, 0.3405, 0.5], ["Cl", "4c", 0.1337, 0.5334, 0.6839], ["Cl", "4c", 0.1712, 0.8281, 0.6725], ["Cl", "4c", 0.1929, 0.2008, 0.7216]], "relaxed_in": "r²SCAN+U (U = 1 eV on Cr and 1 eV on Pu)", "starting_structure": "a calculated one from the Alexandria database"}, "values": {"filled_shells": {"Cs 5p": {"electrons_per_atom": 6.0, "centre_eV": -8.05, "lower_mark_eV": -8.1, "upper_mark_eV": -8.0}, "Cr 3d": {"electrons_per_atom": 4.6, "centre_eV": -1.82, "lower_mark_eV": -4.3, "upper_mark_eV": -0.2}, "Pu 6d": {"electrons_per_atom": 1.8, "centre_eV": null, "lower_mark_eV": null, "upper_mark_eV": -2.9}, "Pu 5f": {"electrons_per_atom": 5.2, "centre_eV": -1.13, "lower_mark_eV": -2.8, "upper_mark_eV": -0.6}, "Cl 3p": {"electrons_per_atom": 5.5, "centre_eV": -3.41, "lower_mark_eV": -4.5, "upper_mark_eV": -2.5}}, "shares_within_0.3_eV_of_the_valence_band_top_percent": {"Cr 3d": 66, "Cl 3p": 25, "Pu 5f": 4, "the rest": 4}, "shares_within_0.3_eV_of_the_conduction_band_bottom_percent": {"Pu 5f": 92, "Cl 3p": 6, "Cr 3d": 1, "the rest": 1}, "shares_of_the_highest_filled_state_percent": {"Cr 3d": 63, "Cl 3p": 26, "Pu 5f": 6, "Pu 6d": 1, "the rest": 4}, "shares_of_the_lowest_empty_state_percent": {"Pu 5f": 92, "Cl 3p": 6, "Cr 3d": 1, "the rest": 1}}, "ground_state": {"method": "r²SCAN+U", "program": "dft", "energy_above_hull_meV_per_atom": 37, "magnetic_order": "antiferromagnetic"}, "notes_on_the_results": {"notes": ["Part of Pu 6d lies far down, among the s bands, which pull its lower mark down to −15.7 eV, and can pull its centre too, which comes out at −6.49 eV, so neither is given as a value.", "The highest energy at which Cs 5p holds most of the states is −8.01 eV, and the next band begins 2.80 eV above that.", "The remaining notes are on the crystal's structure and ground state.", "The crystal's relaxation began in space group P312 with 9 atoms in the primitive cell, and didn't keep that symmetry.", "The ground state's moments on plutonium are the spins alone, without the orbital moments that spin–orbit coupling brings. The real moments on plutonium, and their order, may be quite different, or they may vanish.", "The electrons with a U may settle in several states, and this is the lowest that a search found in this cell."]}, "run_times": {"this_property": ["r²SCAN+U single point with density of states (18 atoms, 36 k-points, 324-point k-mesh for the density of states, spin-polarised): 5.2 min on 16 vCPUs (Intel Xeon)."]}}